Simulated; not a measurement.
{"formula": "TlBaBr3", "space_group": "Cmcm", "property": "orbital make-up of the electronic states", "method": {"name": "r²SCAN+rVV10, with Löwdin's projections of the states", "program": "our DFT code", "known_error": "In our tests on 61 crystals, our DFT code and VASP agreed within 0.05 eV on a centre and 1 point on a share nine times in ten, but another choice of orbitals often changes a share by 10 to 60% of itself, and typically moves a centre by 0.1 eV, or by 0.3 for an early metal's d and 0.7 for a metal's p."}, "notes": ["Our DFT code projects the states on free atoms' orbitals, made orthogonal by Löwdin's method, and our own script averages over energy, so counts and shares are approximate.", "A shell's centre is the mean energy of the middle 80% of its filled states, over all its element's atoms, and its marks are the means around their 10% and 90% points. Its count includes its share of the bonds, so a formally empty shell has one too.", "Energies are from the valence-band top, and states are counted down to −17 eV. A shell may have gaps between its marks, so its centre is a mean and needn't be a level. Weight in a distant band can pull a mark far out, and the centre too.", "The shares of the highest filled and the lowest empty state are means over any states that are degenerate with them. Those within 0.3 eV can differ, since a flatter band nearby can outweigh that state.", "The rest of the states lies in shells that aren't named, such as most elements' outer s, or in no orbital, as between the atoms. Most metals' empty p shells aren't projected on, so their neighbours' counts and shares take in part of that weight.", "The empty d shell of Ba is projected on for the shares, and not for the counts.", "The d shell of Ba is wide enough to take in part of the neighbours' states, so its weight in the filled states can be too high.", "These states are calculated without spin–orbit coupling, which would split Ba 5p, Br 4p and Tl 6p.", "The remaining notes are on the crystal's structure and ground state.", "Without spin–orbit coupling, the gap in r²SCAN+rVV10 of a halide of Tl or Pb is typically about 10% too narrow.", "With spin–orbit coupling a gap in r²SCAN+rVV10 is usually too narrow, so it needn't be nearer the real one than the gap without."], "values": {"filled_shells": {"Tl 6s": {"electrons_per_atom": 2.0, "centre_eV": -3.14, "lower_mark_eV": -4.0, "upper_mark_eV": -0.2}, "Tl 6p": {"electrons_per_atom": 0.8, "centre_eV": null, "lower_mark_eV": null, "upper_mark_eV": -1.1}, "Ba 5p": {"electrons_per_atom": 6.0, "centre_eV": -11.21, "lower_mark_eV": -11.9, "upper_mark_eV": -11.0}, "Br 4p": {"electrons_per_atom": 5.6, "centre_eV": -1.12, "lower_mark_eV": -2.1, "upper_mark_eV": -0.4}}, "shares_within_0.3_eV_of_the_valence_band_top_percent": {"Br 4p": 73, "Tl 6s": 22, "Ba 5d": 2, "the rest": 2}, "shares_within_0.3_eV_of_the_conduction_band_bottom_percent": {"Tl 6p": 57, "Ba 5d": 19, "Br 4p": 5, "Tl 6s": 1, "the rest": 19}, "shares_of_the_highest_filled_state_percent": {"Br 4p": 73, "Tl 6s": 26, "the rest": 1}, "shares_of_the_lowest_empty_state_percent": {"Tl 6p": 57, "Ba 5d": 17, "Br 4p": 3, "the rest": 22}}, "structure": {"cell": {"a": 4.656, "b": 14.193, "c": 11.453}, "sites": [["Tl", "4c", 0, 0.2466, 0.25], ["Ba", "4a", 0, 0, 0], ["Br", "4c", 0, 0.906, 0.25], ["Br", "8f", 0, 0.3541, 0.5635]], "relaxed_in": "r²SCAN+rVV10", "starting_structure": "a calculated one from the Alexandria database"}, "ground_state": {"method": "r²SCAN+rVV10", "program": "our DFT code", "energy_above_hull_meV_per_atom": 87, "magnetic_order": "none"}, "notes_on_the_results": {"notes": ["Part of Tl 6p lies far down, among the s bands, which pull its lower mark down to −13.6 eV, and can pull its centre too, which comes out at −3.49 eV, so neither is given as a value.", "The highest energy at which Ba 5p holds most of the states is −10.93 eV, and the next band begins 1.30 eV above that."]}, "run_times": {"this_property": ["Our DFT code, r²SCAN+rVV10 single point with density of states, 2 runs (10 atoms, 108 k-points, 845-point k-mesh for the density of states): 39 s to 1.7 min each on 16 vCPUs (Intel Xeon).", "Of these, the runs added for the analysis of the shells (methods run: r²SCAN+rVV10) used 27 vCPU-minutes.", "Of these, the runs added for the analysis of the band edges (methods run: r²SCAN+rVV10) used 10 vCPU-minutes.", "A calculation may also rest on runs that weren't added for it."]}}